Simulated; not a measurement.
{"material": "amorphous SiO₂/largely crystalline HfO₂ with an oxide layer of 75% Po and 25% Ra", "family": "dipole layers between amorphous silica and largely crystalline hafnia", "design": {"dopant": "Ra", "codopant": "Po", "share": 75}, "added_cations_1e14_per_cm2": {"Po": 5.44, "Ra": 1.81}, "method": "Learned potentials made this structure. NEP89 quenched the two films, and PET-MAD relaxed them, and then, with every mass set to 25 u, melted the middle of the stack at 5000 K, held it at 3200 K for 4.5 ps, cooled it to 1400 K in 9 ps and then to 100 K, and relaxed it. r²SCAN at 500 eV (PAW, Γ point, dipole correction) then relaxed it for up to 12 steps, towards 0.12 eV/Å. Atoms tagged 0 stayed where the potentials put them, and those tagged 2 moved as one body. The undoped stacks' and crystalline oxides' values were calculated beforehand in the DFT code, with the same PAW files. A threshold shift is the vacuum step of a blank, which is the same stack with a layer of HfO₂, less this stack's.", "check_against_measurements": "This method missed its check: for six elements, differences between mean shifts were 0.32 V off, where 0.25 was allowed and predicting no change gives 0.44. That supports a large change's direction, and not its size. The other quantities are unchecked. No measured shift was compared for Po. No measured shift was compared for Ra.", "limits": "There is no silicon channel, gate metal or fixed charge, and the layer was put at the interface by hand. The potentials have no explicit long-range electrostatics. PET-MAD's energies favour large dipoles more than r²SCAN's do, so it probably exaggerates differences between layers. The slab's free faces can set its gap. The melt's height is fixed by an assumed volume for each oxide, which the added thickness mostly repeats.", "note": "This is one small glass. Its step scatters from glass to glass by 0.6 to 1.2 V, depending on the layer, so only the mean of many is a prediction. A state's shares are as the DFT code divides it among the atoms, and another division would give other shares.", "zero_of_the_shifts": "The blank only adds HfO₂ to HfO₂, which should shift nothing, yet its vacuum step lies 0.26 ± 0.05 V from that of the stack with no layer, for an unknown cause. So the zero of these shifts is unsure by about that much, and those from the blank were mostly more negative than the measured ones.", "threshold_shift_of_all_cells_V": {"mean": -1.266, "standard_error": 0.074, "cells": 126, "mean_from_the_stack_with_no_layer": -0.997}, "r2SCAN": {"vacuum_step_hafnia_less_silica_eV": -0.373, "slab_gap_eV": 3.046, "highest_filled_state_shares": {"O": 0.89, "Si": 0.01, "Hf": 0.03, "Po": 0.07, "Ra": 0.0}, "lowest_empty_state_shares": {"O": 0.49, "Si": 0.01, "Hf": 0.04, "Po": 0.45, "Ra": 0.01}, "threshold_shift_V": -0.904, "largest_force_left_eV_per_angstrom": 0.082, "dopants": {"Po": {"effective_coordination_number": 4.22, "oxygen_bond_angstrom": 2.121, "share_of_its_oxygens_on_Si": 0.25, "share_of_its_oxygens_on_Hf": 0.75}, "Ra": {"effective_coordination_number": 7.63, "oxygen_bond_angstrom": 2.855, "share_of_its_oxygens_on_Si": 0.0, "share_of_its_oxygens_on_Hf": 1.0}}, "Si_O_Si_bridges": 42, "oxygens_on_one_Si": 12, "O_O_bonds": 0}, "structure_from_the_learned_potentials": {"cell_angstrom": [10.5, 10.5, 30.0], "elements": "O O O O O O Si O Si Si Si O O O O O Si Si Si O O O O O O Si Si Si O O O Si O O O O Si O O O O Si O O O O Si Si O O Si Si O O Si O O O O O Si Si Si Si O O O Si O O O Si O O Hf O O Hf Hf Hf O O O Hf O O O O Hf O O O Hf O O Hf O O O O Hf O Hf O O Hf O O O O O O Hf Hf Hf O Hf Hf O O O Hf Hf O Hf O O O Hf O Hf O O O O O O O O Hf Hf O O Hf O Po O O Po Ra Po O O O O O O O O Po O Ra O Po Po O", "tags": "0100011001001011101011011001110111101000011011110111000011000001101010102222111211211221221221212221112212222111221111111222111212112121212222111111111111111111111111", "positions_angstrom": [[2.609, 7.785, 8.391], [1.892, 4.629, 18.654], [5.663, 5.964, 8.607], [4.306, 8.141, 6.442], [8.296, 1.01, 6.279], [3.836, 0.993, 13.985], [8.705, 7.968, 13.397], [8.242, 5.737, 7.602], [5.286, 4.387, 8.541], [9.033, 2.109, 11.0], [10.488, 8.053, 6.556], [6.395, 3.799, 7.532], [9.606, 6.851, 12.606], [2.153, 3.563, 5.822], [5.461, 3.314, 9.764], [1.077, 9.555, 9.755], [1.986, 5.626, 11.25], [8.825, 5.439, 6.116], [1.262, 8.009, 9.261], [3.838, 4.085, 7.879], [5.229, 0.782, 10.476], [1.222, 5.337, 12.674], [0.274, 1.742, 6.112], [9.755, 3.245, 10.109], [3.459, 9.544, 10.989], [6.728, 1.001, 6.609], [0.624, 3.317, 6.356], [0.725, 9.047, 14.19], [7.707, 6.956, 9.913], [6.082, 6.179, 11.794], [6.477, 1.127, 8.237], [4.82, 9.747, 10.117], [9.699, 9.238, 13.642], [5.78, 8.564, 10.588], [3.329, 3.145, 16.9], [6.797, 8.0, 7.626], [0.746, 3.299, 9.454], [1.538, 8.068, 6.038], [9.853, 0.628, 8.307], [2.889, 5.972, 6.367], [6.051, 10.086, 6.185], [3.235, 8.883, 12.465], [9.852, 0.713, 10.876], [4.785, 4.361, 5.462], [4.583, 8.893, 13.365], [1.335, 6.903, 10.437], [0.169, 6.147, 13.598], [0.331, 0.471, 9.605], [9.567, 6.902, 5.818], [1.353, 1.764, 9.565], [6.82, 7.501, 11.172], [1.869, 3.835, 17.263], [9.976, 4.324, 5.787], [4.895, 9.647, 8.507], [7.15, 6.618, 8.42], [6.222, 2.207, 5.625], [1.388, 4.698, 16.008], [1.854, 9.472, 13.084], [7.487, 4.775, 5.353], [0.604, 3.731, 7.911], [3.409, 4.463, 6.345], [5.507, 8.925, 7.188], [6.265, 3.812, 5.911], [6.166, 1.832, 9.669], [6.656, 4.436, 15.455], [0.049, 7.833, 8.208], [4.952, 1.017, 16.345], [2.859, 7.511, 6.807], [9.001, 2.553, 12.546], [9.984, 9.557, 6.207], [7.569, 8.344, 12.321], [9.77, 0.587, 6.7], [8.828, 3.684, 22.633], [1.835, 8.935, 22.64], [7.078, 10.348, 23.118], [3.578, 1.289, 24.647], [7.724, 7.879, 20.006], [10.439, 3.362, 15.467], [3.822, 7.794, 16.86], [5.33, 2.436, 24.221], [2.96, 2.246, 20.037], [8.371, 0.846, 20.222], [3.584, 8.98, 24.598], [4.888, 4.369, 16.387], [6.982, 5.023, 20.988], [1.831, 6.213, 22.83], [7.081, 6.539, 24.642], [7.506, 1.946, 10.546], [7.08, 5.098, 23.117], [1.831, 3.685, 22.636], [4.684, 7.619, 18.606], [5.333, 3.682, 22.634], [3.58, 10.348, 23.122], [8.154, 7.318, 14.773], [8.83, 8.933, 22.636], [5.305, 10.016, 14.924], [0.082, 6.539, 24.644], [5.329, 0.961, 22.832], [7.08, 1.29, 24.643], [3.444, 9.427, 15.743], [1.542, 0.651, 19.908], [2.018, 7.84, 17.713], [8.829, 2.436, 24.218], [3.582, 3.731, 24.592], [4.202, 3.893, 14.086], [1.832, 7.684, 24.222], [1.831, 0.963, 22.832], [0.08, 1.291, 24.645], [3.582, 6.537, 24.643], [3.311, 10.281, 20.89], [9.75, 6.364, 17.404], [8.488, 3.595, 19.252], [0.08, 10.35, 23.121], [3.581, 5.098, 23.116], [6.587, 8.36, 18.278], [1.381, 2.443, 14.206], [9.113, 9.458, 19.985], [4.542, 0.79, 19.659], [7.293, 6.411, 17.774], [5.938, 10.078, 19.086], [0.863, 2.518, 17.167], [5.331, 7.685, 24.218], [1.83, 2.436, 24.22], [0.08, 8.981, 24.596], [1.81, 3.864, 20.488], [3.012, 0.293, 18.312], [8.403, 9.404, 18.021], [8.83, 0.96, 22.83], [5.4, 4.163, 20.262], [5.329, 8.933, 22.633], [8.246, 5.686, 16.049], [0.126, 4.895, 21.008], [5.331, 6.21, 22.828], [10.329, 7.783, 19.463], [7.078, 8.982, 24.593], [0.239, 10.145, 21.078], [7.08, 3.732, 24.594], [3.569, 4.944, 20.948], [0.077, 3.732, 24.591], [0.08, 5.1, 23.118], [8.831, 7.685, 24.221], [8.831, 6.212, 22.83], [4.148, 6.102, 15.918], [9.016, 2.661, 20.776], [5.825, 8.655, 16.349], [2.825, 0.891, 16.287], [0.862, 7.389, 14.454], [0.869, 9.871, 15.566], [8.845, 6.078, 19.337], [2.632, 7.593, 20.343], [7.372, 2.385, 13.816], [9.796, 5.106, 14.496], [1.617, 4.362, 10.264], [3.53, 5.009, 11.582], [6.843, 0.453, 14.039], [3.012, 7.256, 12.282], [0.305, 10.198, 18.601], [5.358, 4.404, 18.282], [8.807, 2.015, 15.101], [2.996, 2.557, 13.054], [5.802, 2.258, 20.066], [7.713, 1.656, 17.666], [0.416, 2.276, 20.346], [0.083, 8.467, 17.322], [4.505, 5.993, 13.118], [8.995, 3.984, 16.673]]}, "structure_after_r2SCAN": {"cell_angstrom": [10.5, 10.5, 30.0], "elements": "O O O O O O Si O Si Si Si O O O O O Si Si Si O O O O O O Si Si Si O O O Si O O O O Si O O O O Si O O O O Si Si O O Si Si O O Si O O O O O Si Si Si Si O O O Si O O O Si O O Hf O O Hf Hf Hf O O O Hf O O O O Hf O O O Hf O O Hf O O O O Hf O Hf O O Hf O O O O O O Hf Hf Hf O Hf Hf O O O Hf Hf O Hf O O O Hf O Hf O O O O O O O O Hf Hf O O Hf O Po O O Po Ra Po O O O O O O O O Po O Ra O Po Po O", "tags": "0100011001001011101011011001110111101000011011110111000011000001101010102222111211211221221221212221112212222111221111111222111212112121212222111111111111111111111111", "positions_angstrom": [[2.609, 7.785, 8.391], [2.134, 4.868, 18.636], [5.663, 5.964, 8.607], [4.306, 8.141, 6.442], [8.296, 1.01, 6.279], [4.072, 1.177, 13.833], [8.861, 8.06, 13.351], [8.242, 5.737, 7.602], [5.286, 4.387, 8.541], [9.047, 2.155, 10.999], [10.488, 8.053, 6.556], [6.395, 3.799, 7.532], [9.76, 6.931, 12.571], [2.153, 3.563, 5.822], [5.463, 3.321, 9.761], [1.062, 9.549, 9.767], [2.035, 5.616, 11.185], [8.825, 5.439, 6.116], [1.265, 8.014, 9.261], [3.838, 4.085, 7.879], [5.27, 0.8, 10.476], [1.359, 5.381, 12.659], [0.274, 1.742, 6.112], [9.787, 3.26, 10.083], [3.501, 9.59, 10.976], [6.728, 1.001, 6.609], [0.624, 3.317, 6.356], [0.841, 9.175, 14.187], [7.733, 6.963, 9.896], [6.187, 6.274, 11.882], [6.477, 1.127, 8.237], [4.865, 9.769, 10.119], [9.838, 9.345, 13.572], [5.845, 8.604, 10.599], [3.586, 3.409, 16.866], [6.797, 8.0, 7.626], [0.773, 3.279, 9.444], [1.538, 8.068, 6.038], [9.853, 0.628, 8.307], [2.889, 5.972, 6.367], [6.051, 10.086, 6.185], [3.322, 9.025, 12.501], [9.855, 0.748, 10.885], [4.785, 4.361, 5.462], [4.706, 9.049, 13.355], [1.367, 6.895, 10.418], [0.329, 6.248, 13.574], [0.322, 0.471, 9.615], [9.567, 6.902, 5.818], [1.367, 1.744, 9.546], [6.905, 7.556, 11.177], [2.11, 4.079, 17.248], [9.976, 4.324, 5.787], [4.895, 9.647, 8.507], [7.15, 6.618, 8.42], [6.222, 2.207, 5.625], [1.598, 4.901, 15.979], [1.978, 9.682, 13.123], [7.487, 4.775, 5.353], [0.604, 3.731, 7.911], [3.409, 4.463, 6.345], [5.507, 8.925, 7.188], [6.265, 3.812, 5.911], [6.193, 1.848, 9.667], [6.871, 4.597, 15.556], [0.049, 7.833, 8.208], [5.217, 1.328, 16.187], [2.859, 7.511, 6.807], [9.03, 2.696, 12.509], [9.984, 9.557, 6.207], [7.721, 8.415, 12.266], [9.77, 0.587, 6.7], [9.036, 3.95, 22.63], [2.044, 9.201, 22.637], [7.287, 10.615, 23.115], [3.787, 1.555, 24.644], [7.887, 8.257, 20.02], [10.663, 3.496, 15.49], [4.071, 8.074, 16.85], [5.538, 2.702, 24.218], [3.216, 2.531, 20.071], [8.673, 1.177, 20.15], [3.792, 9.246, 24.595], [5.134, 4.669, 16.484], [7.208, 5.31, 20.967], [2.04, 6.479, 22.827], [7.29, 6.806, 24.639], [7.538, 1.987, 10.512], [7.288, 5.365, 23.114], [2.039, 3.952, 22.632], [4.918, 7.938, 18.585], [5.542, 3.948, 22.631], [3.788, 10.614, 23.118], [8.347, 7.429, 14.748], [9.038, 9.199, 22.633], [5.495, 10.226, 14.844], [0.29, 6.806, 24.641], [5.537, 1.228, 22.829], [7.289, 1.556, 24.64], [3.645, 9.723, 15.757], [1.774, 0.912, 19.911], [2.266, 8.073, 17.669], [9.038, 2.703, 24.215], [3.79, 3.997, 24.589], [4.354, 4.084, 13.928], [2.041, 7.95, 24.219], [2.039, 1.229, 22.829], [0.288, 1.557, 24.642], [3.791, 6.804, 24.64], [3.528, 10.545, 20.882], [9.956, 6.521, 17.461], [8.784, 4.004, 19.252], [0.289, 10.616, 23.118], [3.789, 5.365, 23.113], [6.825, 8.645, 18.282], [1.639, 2.587, 14.212], [9.353, 9.729, 19.958], [4.791, 1.073, 19.719], [7.496, 6.654, 17.783], [6.155, 10.433, 18.941], [1.169, 2.715, 17.164], [5.54, 7.951, 24.215], [2.039, 2.702, 24.217], [0.288, 9.247, 24.593], [2.038, 4.13, 20.488], [3.313, 0.668, 18.294], [8.671, 9.651, 17.973], [9.039, 1.226, 22.827], [5.597, 4.419, 20.338], [5.537, 9.2, 22.63], [8.5, 5.856, 16.108], [0.299, 5.139, 20.972], [5.54, 6.477, 22.825], [10.525, 8.044, 19.499], [7.286, 9.248, 24.59], [0.464, 10.425, 21.065], [7.289, 3.999, 24.591], [3.768, 5.224, 20.96], [0.286, 3.998, 24.588], [0.289, 5.366, 23.114], [9.04, 7.951, 24.218], [9.04, 6.478, 22.827], [4.393, 6.369, 15.894], [9.271, 2.98, 20.756], [6.05, 8.929, 16.294], [3.127, 1.185, 16.299], [1.002, 7.51, 14.406], [0.975, 9.952, 15.58], [9.007, 6.283, 19.387], [2.738, 7.826, 20.353], [7.608, 2.527, 13.946], [9.98, 5.21, 14.491], [1.677, 4.31, 10.264], [3.629, 5.236, 11.443], [7.061, 0.617, 13.953], [3.038, 7.427, 12.386], [0.625, 10.434, 18.564], [5.522, 4.732, 18.368], [9.121, 2.069, 15.085], [3.169, 2.691, 12.98], [6.075, 2.54, 20.082], [7.844, 1.898, 17.668], [0.663, 2.55, 20.343], [0.316, 8.679, 17.367], [4.53, 6.147, 13.083], [9.228, 4.116, 16.666]]}, "run_times": ["melt and quench of 2 cells with the learned potential PET-MAD, 64 runs (166 atoms): 2,063 to 6,003 s each on 4 vCPUs (AMD EPYC, Intel Xeon).", "r²SCAN relaxation, 128 runs (166 atoms): 557 to 3,109 s each on 16 vCPUs (AMD EPYC, Intel Xeon).", "HSE06 single point, 4 runs (166 atoms): 847 to 1,569 s each on 16 vCPUs (AMD EPYC, Intel Xeon)."]}